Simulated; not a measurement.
{"formula": "NbCrB3", "space_group": "Cmcm", "property": "magnetic ground state among collinear orders", "method": {"name": "r²SCAN", "program": "dft", "known_error": "On metals of V to Ni other than oxides and halides in our tests, it told rightly whether a magnet has a net moment or is an antiferromagnet in 82 of 96, made strong magnets' net moments 14% too large on average, and gave moments to 13 of 22 that have no magnetic order. Its competing phases and elements may have used any of our builds. Put on one zero, their energies agreed within 0.13 meV per atom in nine of ten, but about one magnetic run in fifty ended in another state."}, "notes": ["The moments are spins alone, and a site's is that within a sphere whose radius is about 0.4 of its atom's shortest bond.", "r²SCAN puts the magnetic metals Cr, Fe and Co too low in energy beside many of their compounds, so one that has been made can seem unstable, most of all where that element is among its competing phases.", "Plain r²SCAN's moments in the antiferromagnetic metals that we tested were about right where the measured ones are large, but 1 to 2 μB too high where those are about 2 μB or less. Plain r²SCAN also gives moments, small or large, to many metals that have no magnetic order."], "caution": "Some of these results are doubtful; see the notes after them.", "values": {"magnetic_order": "antiferromagnetic", "kind_of_order_is_decided_in_this_method": true, "net_moment_μB_per_formula_unit": 0.0, "site_moments_μB": {"Cr": [1.69, -1.69]}, "list_of_orders": [{"order": "the ground state's order (spins opposed in half of the Cr–Cr pairs at 2.78 Å, all at 3.03 Å, none at 3.24 Å and half at 7.66 Å)", "energy_meV_per_magnetic_atom": -41}, {"order": "spins opposed in half of the Cr–Cr pairs at 2.78 Å, all at 3.03 Å, all at 3.24 Å and half at 7.66 Å", "energy_meV_per_magnetic_atom": -28}, {"order": "spins opposed in none of the Cr–Cr pairs at 2.78 Å, none at 3.03 Å, none at 3.24 Å and all at 7.66 Å (1.3 μB on Cr)", "energy_meV_per_magnetic_atom": -13.4}, {"order": "parallel spins (1.3 μB on Cr)", "energy_meV_per_magnetic_atom": 0}, {"order": "spins opposed in all of the Cr–Cr pairs at 2.78 Å, none at 3.03 Å, none at 3.24 Å and all at 7.66 Å", "energy_meV_per_magnetic_atom": 28}]}, "structure": {"cell": {"a": 3.247, "b": 18.464, "c": 3.032}, "sites": [["Nb", "4c", 0, 0.0735, 0.25], ["Cr", "4c", 0, 0.7948, 0.25], ["B", "4c", 0, 0.3754, 0.25], ["B", "4c", 0, 0.4755, 0.25], ["B", "4c", 0, 0.6758, 0.25]], "relaxed_in": "r²SCAN", "starting_structure": "a guess, made by putting other elements into a known structure and scaling its cell"}, "ground_state": {"method": "r²SCAN", "program": "dft", "energy_above_hull_meV_per_atom": 4}, "notes_on_the_results": {"notes": ["By their coarse meshes of k-points, the list's energies can be several meV off.", "Spins are opposed in half of the Cr–Cr pairs at 2.77 Å and in all at 3.03 Å. The spins form (001) layers 1.5 Å apart, two up and two down.", "This is the lowest state found from 14 collinear starts. The list's distances and energies, per Cr, are from rougher runs with fewer k-points, on the structure relaxed from parallel spins. With the two compared states relaxed and with the full k-points, this state lies 50 meV per Cr below parallel spins. The list leaves out further states, from +52 up.", "By our own fit to the orders' energies, the couplings compete. So a non-collinear order, which this search leaves out, may be lower."]}}